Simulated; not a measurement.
{"formula": "BiSbTe3", "space_group": "P2/m", "property": "a dopant's or impurity's charge states, levels and formation energy", "of": {"defect": "Ta on Sb's site"}, "series": ["Guests on Sb's site in BiSbTe3 (P2/m)", "Ta on Sb's site in different crystals"], "results": {"r²SCAN+rVV10": {"method": {"name": "r²SCAN+rVV10 supercell at one k-point, searched from several starting structures in PBEsol, corrected for its size, and set against HSE06's band edges, with the energies of the states that are stable or nearly so from a larger supercell of 100 atoms at four k-points", "program": "VASP 6.6.1 for the supercells and the alignment of the band edges, and our DFT code for the host's permittivities, gap in HSE06 and competing phases, with our own scripts for the search, the relaxations and the size correction", "known_error": "As it's run here, against 33 measured levels of 4d and 5d metals on a site (21 in Si or Ge), this method was 0.18 eV off on average, or 14% of the gap (35% at worst), and mostly too high, where guessing mid-gap is 26% off. Any that it didn't find in the gap (5) count as at its edge. That passed our mark. For impurities of all sorts it missed our pass mark in Ge, since it lacked over a fifth of the levels and it often mistook the change from one guest to another: 29 levels were 24% of the gap off on average, and mostly too high. The tests of the method as it's run here weren't blind: the calculation, and our rules for which values count, were refined after results on those cases had been seen, though nothing was fitted to them. Formation energies were checked only for 8 interstitial 3d metals in Si, and were 0.43 eV (16%) from measured ones on average, and mostly too low.", "formation_energies": "They are VASP's, all lowered by 0.01 eV, which is our DFT code's difference from it on single points at a charge of +2, each with its own elements. That is because VASP's PAW files here are lighter."}, "values": {"host_band_gap_in_HSE06_eV": 0.6, "stable_charges": [2, 1, 0], "further_charges_may_be_stable": true, "transition_levels": [{"charges": "+2/+1", "above_valence_band_eV": 0.43, "below_conduction_band_eV": 0.18}, {"charges": "+1/0", "above_valence_band_eV": 0.55, "below_conduction_band_eV": 0.06}], "formation_energy_with_fermi_level_at_valence_band_top_eV": {"+2": 0.42, "+1": 0.85, "0": 1.4}, "formation_energy_with_fermi_level_in_mid_gap_eV": 1.03, "growth_for_these_energies": {"favours_the_defect": "most", "chemical_potentials_from_elements_at_0_K_eV": {"Ta": -0.84, "Sb": 0.0}, "in_equilibrium_with": ["elemental Sb", "solid Sb₂Te₃ from the Materials Project", "solid TaTe₂ from the Materials Project"]}, "unpaired_electrons": {"+2": 0, "+1": 1, "0": 2}, "capture_of_a_carrier": {"check_of_the_relaxation_energy": {"method": "r²SCAN+rVV10 in VASP, on its own structures, corrected for each cell's size", "in_the_first_supercell_at_one_k_point_eV": 0.12, "in_100_atoms_with_four_k_points_eV": 0.08}, "charge_before": 1, "captures": "hole", "zero_phonon_line_eV": 0.43, "relaxation_energy_eV": 0.12, "mean_phonon_energy_meV": null, "huang_rhys_factor": null, "classical_barrier_to_nonradiative_capture_eV": null, "emission_peak_if_radiative_eV": 0.31, "emission_width_at_300_K_eV": 0.19}}, "bader_charges": {"method": "Bader's partition of r²SCAN+rVV10's density in our DFT code, on VASP's structures and spins, in units of e. They are usually much smaller than formal charges.", "by_the_cell's_charge": {"+2": {"guest": 1.53, "atom_that_it_replaces": 0.6, "nearest_neighbours": [{"element": "Te", "count": 6, "mean_charge": -0.56, "in_the_perfect_crystal": -0.48}]}, "+1": {"guest": 1.42, "atom_that_it_replaces": 0.6, "nearest_neighbours": [{"element": "Te", "count": 6, "mean_charge": -0.58, "in_the_perfect_crystal": -0.48}]}, "0": {"guest": 1.3, "atom_that_it_replaces": 0.6, "nearest_neighbours": [{"element": "Te", "count": 6, "mean_charge": -0.59, "in_the_perfect_crystal": -0.48}]}}}, "second_code": {"method": "Our DFT code repeated the stable states in r²SCAN+rVV10 as single points on VASP's structures and spins, with its own PAW files and its own energies of the elements. It then searched each for a lower electronic state, with the spin free and the atoms held. The structures, the band edges, any change in a larger supercell and any hydrogen-like estimate are taken from the first calculation, so those aren't checked.", "levels_above_valence_band": {"(+2/+1)": {"VASP_eV": 0.43, "dft_eV": 0.43, "difference_as_percent_of_the_gap": -0.2}, "(+1/0)": {"VASP_eV": 0.55, "dft_eV": 0.54, "difference_as_percent_of_the_gap": -0.7}}, "formation_energy_from_the_elements_in_mid_gap": {"VASP_eV": 0.2, "dft_eV": 0.19, "difference_as_percent": -5.4}, "search_by_charge": {"+2": "It found no state more than 0.05 eV lower.", "+1": "It found no state more than 0.05 eV lower.", "0": "It found no state more than 0.05 eV lower."}}, "g0w0": {"method": "Our DFT code ran G₀W₀ from r²SCAN, without spin–orbit coupling, on the host's own cell, with a k-mesh of 4×2×2, and on the defect's closed shells, with the supercell's 50 sites and one k-point. A closed shell's quasiparticle gives the level with the atoms held, and our own code corrects that for the cell's size, taking its charge as a point. VASP's energy of the relaxation that follows is added where an electron leaves, and subtracted where one arrives. A level that takes several electrons at once is the mean of its steps. These levels weren't converged in the cell's size or checked against measurements, and a d or f level can depend strongly on the functional from which G₀W₀ starts.", "host's_gap_eV": 0.57, "levels": {"(+2/+1)": {"r²SCAN+rVV10's_level_as_percent_of_HSE06's_gap": 71, "G₀W₀'s_level_above_its_valence_band_eV": 0.5, "as_percent_of_its_gap": 88, "steps": [{"from_charge": 2, "to_charge": 1, "G₀W₀'s_level_with_the_atoms_held_eV": 0.6, "r²SCAN+rVV10's_relaxation_energy_eV": 0.06, "change_in_a_larger_supercell_eV": -0.04}]}}}}, "HSE06": {"method": {"name": "HSE06 supercell at one k-point, with the atoms relaxed from where r²SCAN+rVV10 left them after a search in PBEsol, and corrected for its size, with r²SCAN+rVV10's changes of energy in a larger supercell of 100 atoms at four k-points", "program": "Our DFT code, after the semilocal runs in VASP 6.6.1, with our own scripts for the search, the relaxations and the size correction", "known_error": "As it's run here, against 33 measured levels of 4d and 5d metals on a site (21 in Si or Ge), this method was 0.12 eV off on average, or 10% of the gap (32% at worst), and mostly too high, where guessing mid-gap is 26% off. Any that it didn't find in the gap (6) count as at its edge. That passed our mark. For impurities of all sorts it missed our pass mark in Ge, since it lacked over a fifth of the levels and it often mistook the change from one guest to another: 30 levels were 24% of the gap off on average, and mostly too high. The tests of the method as it's run here weren't blind: the calculation, and our rules for which values count, were refined after results on those cases had been seen, though nothing was fitted to them."}, "values": {"host_band_gap_eV": 0.63, "stable_charges": [2, 1, 0], "further_charges_may_be_stable": true, "transition_levels": [{"charges": "+2/+1", "above_valence_band_eV": 0.39, "below_conduction_band_eV": 0.24}, {"charges": "+1/0", "above_valence_band_eV": 0.56, "below_conduction_band_eV": 0.08}], "capture_of_a_carrier": {"check_of_the_relaxation_energy": {"method": "r²SCAN+rVV10 in VASP, on its own structures, corrected for each cell's size", "in_the_first_supercell_at_one_k_point_eV": 0.12, "in_100_atoms_with_four_k_points_eV": 0.08}, "charge_before": 1, "captures": "hole", "zero_phonon_line_eV": 0.39, "relaxation_energy_eV": 0.1, "mean_phonon_energy_meV": null, "huang_rhys_factor": null, "classical_barrier_to_nonradiative_capture_eV": null, "emission_peak_if_radiative_eV": 0.3, "emission_width_at_300_K_eV": 0.17}}}, "DD-RSH-CAM": {"method": {"name": "DD-RSH-CAM supercell at one k-point, with the atoms relaxed from where r²SCAN+rVV10 left them after a search in PBEsol, and corrected for its size, with r²SCAN+rVV10's changes of energy in a larger supercell of 100 atoms at four k-points", "program": "Our DFT code, after the semilocal runs in VASP 6.6.1, with our own scripts for the search, the relaxations and the size correction", "known_error": "As it's run here, against 31 measured levels of 4d and 5d metals on a site (21 in Si or Ge), this method was 0.17 eV off on average, or 13% of the gap (32% at worst), and mostly too high, where guessing mid-gap is 25% off. Any that it didn't find in the gap (6) count as at its edge. That passed our mark. It gave no value for 2 more. For impurities of all sorts it missed our pass mark in Ge, since it lacked over a fifth of the levels and it often mistook the change from one guest to another: 30 levels were 23% of the gap off on average, and mostly too high. The tests of the method as it's run here weren't blind: the calculation, and our rules for which values count, were refined after results on those cases had been seen, though nothing was fitted to them."}, "values": {"host_band_gap_eV": 0.47, "stable_charges": [2, 1, 0], "further_charges_may_be_stable": true, "transition_levels": [{"charges": "+2/+1", "above_valence_band_eV": 0.28, "below_conduction_band_eV": 0.19}, {"charges": "+1/0", "above_valence_band_eV": 0.43, "below_conduction_band_eV": 0.04}], "capture_of_a_carrier": {"check_of_the_relaxation_energy": {"method": "r²SCAN+rVV10 in VASP, on its own structures, corrected for each cell's size", "in_the_first_supercell_at_one_k_point_eV": 0.12, "in_100_atoms_with_four_k_points_eV": 0.08}, "charge_before": 1, "captures": "hole", "zero_phonon_line_eV": 0.28, "relaxation_energy_eV": 0.09, "mean_phonon_energy_meV": null, "huang_rhys_factor": null, "classical_barrier_to_nonradiative_capture_eV": null, "emission_peak_if_radiative_eV": 0.19, "emission_width_at_300_K_eV": 0.16}}}}, "agreement": "The functionals r²SCAN+rVV10, HSE06 and DD-RSH-CAM agree that this defect can turn positive (a donor level), and that it is stable at a charge of +2, +1 and 0. A level counts here however deep it is, and needn't dope the crystal. Further charges may be stable in each. Of the levels that can be compared, (+2/+1) differs most: r²SCAN+rVV10, HSE06 and DD-RSH-CAM put it 72%, 62% and 60% of the way up their gaps, and differ by 12% of the gap. These results aren't independent: the hybrids start from r²SCAN+rVV10's structures and spins, or from each other's, and try no other charge, and r²SCAN+rVV10 takes HSE06's band edges.", "formation_energy_from_the_elements_in_mid_gap": {"about": "The guest comes from its element at 0 K, and any atom that it replaces returns to its own, so no compound limits their chemical potentials. The Fermi level is in the middle of HSE06's gap, and each method has its own lowest charge there. The elements have r²SCAN's structures and magnetic orders in each method, but for weak moments and moves worth under 0.05 eV, and any change that r²SCAN found in a larger supercell is added in each. Unless it's noted otherwise, the r²SCAN and rev-vdW-DF2 values are VASP's, shifted by our DFT code's difference from it on single points in r²SCAN. The HSE06 value comes from the same code and supercells as its levels, with no dispersion forces. The rev-vdW-DF2 value comes from single points in VASP on r²SCAN's structures and spins, at each charge within 0.5 eV of the lowest in r²SCAN. HSE06's and rev-vdW-DF2's formation energies haven't been checked against measurements. HSE06's value rests on elemental Ta, and a hybrid is poorly suited to a metal with partly filled d bands.", "r²SCAN+rVV10": {"program": "VASP, shifted towards our DFT code", "charge": 2, "energy_eV": 0.19}, "HSE06": {"program": "our DFT code", "charge": 2, "energy_eV": -0.01, "by_charge_with_fermi_level_at_valence_band_top_eV": {"+2": -0.64, "+1": -0.25, "0": 0.31}}, "rev-vdW-DF2": {"program": "VASP, shifted towards our DFT code", "charge": 2, "energy_eV": 0.5}, "agreement": {"on_the_sign": "too near zero to tell", "spread_eV": 0.51, "spread_as_percent_of_the_mean_size": 219}}, "explaining_quantities": {"about": "These are for the first supercell, and the charges that came out stable, except those whose energy is only an estimate. Each functional relaxes from the last one's structure, and stops once it's predicted to gain under 8 meV more (16 in r²SCAN, after its first step), so distances may be a few hundredths of an Å off its own minimum, or still the last one's. One k-point can split bonds that should be equal, by as much as 6% for a soft centre in a narrow gap, and so a splitting of that size doesn't show a real distortion. A guest's move off its site may be false too. Orbitals are Kohn–Sham ones at the supercell's one k-point, which misses the band edges, and count from that functional's own valence-band top with no correction for the cell's charge, so they aren't transition levels. The nearest atoms needn't all be bonded.", "host_band_edges_on_r²SCAN+rVV10's_structure_with_the_mean_potentials_aligned": {"r²SCAN+rVV10": {"valence_band_top_eV": 0.0, "conduction_band_bottom_eV": 0.44}, "HSE06": {"valence_band_top_eV": -0.16, "conduction_band_bottom_eV": 0.44}}, "host_static_permittivity_in_r²SCAN_principal_values": [27.1, 157.0, 159.9], "r²SCAN+rVV10": {"moments_and_shares": "within VASP's atomic spheres", "nearest_atoms_of_the_replaced_atom_Å": {"Te": [2.98, 3.01, 3.02, 3.19, 3.2, 3.22]}, "by_charge": {"+2": {"nearest_atoms_Å": {"Te": [2.78, 2.8, 2.81, 2.87, 2.89, 2.89]}, "guest_off_its_site_Å": 0.11, "largest_move_of_a_host_atom_Å": 0.3, "the_cell's_moment_μB": 0, "highest_filled_orbital": {"eV": -0.3, "percent_on_the_guest": 5}, "lowest_empty_orbital": {"eV": 0.5, "percent_on_the_guest": 52}}, "+1": {"nearest_atoms_Å": {"Te": [2.82, 2.82, 2.82, 2.91, 2.92, 2.92]}, "guest_off_its_site_Å": 0.11, "largest_move_of_a_host_atom_Å": 0.28, "the_cell's_moment_μB": 1, "moment_on_the_guest_μB": 0.66, "highest_filled_orbital": {"eV": 0.16, "percent_on_the_guest": 56}, "lowest_empty_orbital": {"eV": 0.55, "percent_on_the_guest": 46}}, "0": {"nearest_atoms_Å": {"Te": [2.79, 2.8, 2.82, 2.92, 2.93, 2.95]}, "guest_off_its_site_Å": 0.09, "largest_move_of_a_host_atom_Å": 0.28, "the_cell's_moment_μB": 2, "moment_on_the_guest_μB": 1.06, "highest_filled_orbital": {"eV": 0.33, "percent_on_the_guest": 49}, "lowest_empty_orbital": {"eV": 0.67, "percent_on_the_guest": 22}}}}, "HSE06": {"moments_and_shares": "Hirshfeld's and Voronoi's, in our DFT code", "nearest_atoms_of_the_replaced_atom_Å": {"Te": [2.96, 2.99, 3.0, 3.18, 3.2, 3.21]}, "by_charge": {"+2": {"nearest_atoms_Å": {"Te": [2.76, 2.78, 2.79, 2.83, 2.85, 2.85]}, "guest_off_its_site_Å": 0.13, "largest_move_of_a_host_atom_Å": 0.31, "the_cell's_moment_μB": 0, "highest_filled_orbital": {"eV": -0.29, "percent_on_the_guest": 3}, "lowest_empty_orbital": {"eV": 0.83, "percent_on_the_guest": 33}}, "+1": {"nearest_atoms_Å": {"Te": [2.8, 2.81, 2.81, 2.86, 2.87, 2.88]}, "guest_off_its_site_Å": 0.15, "largest_move_of_a_host_atom_Å": 0.29, "the_cell's_moment_μB": 1, "moment_on_the_guest_μB": 0.78, "highest_filled_orbital": {"eV": 0.12, "percent_on_the_guest": 41}, "lowest_empty_orbital": {"eV": 0.89, "percent_on_the_guest": 27}}, "0": {"nearest_atoms_Å": {"Te": [2.81, 2.82, 2.83, 2.9, 2.91, 2.92]}, "guest_off_its_site_Å": 0.12, "largest_move_of_a_host_atom_Å": 0.25, "the_cell's_moment_μB": 2, "moment_on_the_guest_μB": 1.35, "highest_filled_orbital": {"eV": 0.33, "percent_on_the_guest": 37}, "lowest_empty_orbital": {"eV": 0.96, "percent_on_the_guest": 3}}}}, "DD-RSH-CAM": {"moments_and_shares": "Hirshfeld's and Voronoi's, in our DFT code", "nearest_atoms_of_the_replaced_atom_Å": {"Te": [2.97, 3.0, 3.01, 3.19, 3.2, 3.22]}, "by_charge": {"+2": {"nearest_atoms_Å": {"Te": [2.77, 2.78, 2.8, 2.84, 2.86, 2.86]}, "guest_off_its_site_Å": 0.13, "largest_move_of_a_host_atom_Å": 0.32, "the_cell's_moment_μB": 0, "highest_filled_orbital": {"eV": -0.31, "percent_on_the_guest": 4}, "lowest_empty_orbital": {"eV": 0.64, "percent_on_the_guest": 35}}, "+1": {"nearest_atoms_Å": {"Te": [2.8, 2.81, 2.81, 2.87, 2.88, 2.89]}, "guest_off_its_site_Å": 0.14, "largest_move_of_a_host_atom_Å": 0.3, "the_cell's_moment_μB": 1, "moment_on_the_guest_μB": 0.78, "highest_filled_orbital": {"eV": 0.07, "percent_on_the_guest": 41}, "lowest_empty_orbital": {"eV": 0.69, "percent_on_the_guest": 29}}, "0": {"nearest_atoms_Å": {"Te": [2.81, 2.81, 2.82, 2.9, 2.91, 2.93]}, "guest_off_its_site_Å": 0.12, "largest_move_of_a_host_atom_Å": 0.27, "the_cell's_moment_μB": 2, "moment_on_the_guest_μB": 1.33, "highest_filled_orbital": {"eV": 0.27, "percent_on_the_guest": 37}, "lowest_empty_orbital": {"eV": 0.78, "percent_on_the_guest": 6}}}}}, "structure": {"host": {"relaxed_in": "r²SCAN+rVV10", "relaxed_by": "our DFT code", "cell": {"a": 7.526, "b": 4.339, "c": 10.692, "beta": 103.61}, "sites": [["Bi", "2m", 0.3967, 0, 0.1951], ["Sb", "2n", 0.1013, 0.5, 0.8084], ["Te", "1a", 0, 0, 0], ["Te", "1e", 0.5, 0.5, 0], ["Te", "2m", 0.2064, 0, 0.646], ["Te", "2n", 0.2771, 0.5, 0.3604]], "starting_structure": "an ordered model of a disordered alloy, made by putting other elements into a structure from the Materials Project or the Crystallography Open Database and relaxing it with the learned potential PET-OMat"}, "defect_in_r²SCAN+rVV10": {"supercell_vectors_Å": [[-7.526, 8.678, 0.004], [5.016, 4.339, 10.388], [2.51, 8.678, -10.393]], "the_16_nearest_atoms_from_the_guest_by_charge_Å": {"+2": [["Te", -2.23, 0.03, -1.66], ["Te", 1.09, -1.99, -1.64], ["Te", 1.13, 2.0, -1.63], ["Te", -1.14, -1.99, 1.73], ["Te", -1.1, 2.02, 1.75], ["Te", 2.33, 0.01, 1.72], ["Sb", 0.02, 4.34, -0.08], ["Sb", -0.05, -4.36, -0.1], ["Bi", -3.75, 2.23, -0.08], ["Bi", -3.76, -2.22, -0.14], ["Bi", 3.8, -2.15, -0.16], ["Bi", 3.85, 2.16, -0.16], ["Sb", -2.47, 0.01, 3.89], ["Bi", 1.25, -2.15, 3.95], ["Bi", 1.26, 2.18, 3.95], ["Te", -2.43, 4.35, -1.85]], "+1": [["Te", 1.14, 2.01, -1.61], ["Te", 1.07, -2.01, -1.67], ["Te", -2.28, 0.02, -1.66], ["Te", -1.16, -2.0, 1.76], ["Te", -1.13, 2.03, 1.77], ["Te", 2.33, 0.02, 1.76], ["Bi", 3.76, -2.16, -0.15], ["Sb", 0.0, 4.34, -0.08], ["Sb", -0.05, -4.35, -0.1], ["Bi", -3.75, 2.22, -0.09], ["Bi", -3.76, -2.21, -0.17], ["Bi", 3.84, 2.16, -0.18], ["Sb", -2.49, 0.01, 3.88], ["Bi", 1.25, -2.15, 3.93], ["Bi", 1.25, 2.19, 3.95], ["Te", 2.46, 0.01, -4.73]], "0": [["Te", 1.08, -2.01, -1.61], ["Te", 1.12, 2.03, -1.58], ["Te", -2.29, 0.03, -1.64], ["Te", -1.16, -2.0, 1.78], ["Te", -1.14, 2.02, 1.8], ["Te", 2.35, 0.02, 1.78], ["Sb", 0.01, 4.34, -0.09], ["Bi", -3.74, 2.21, -0.09], ["Bi", -3.75, -2.19, -0.16], ["Bi", 3.77, -2.17, -0.15], ["Sb", -0.02, -4.35, -0.12], ["Bi", 3.81, 2.15, -0.16], ["Sb", -2.45, 0.01, 3.87], ["Bi", 1.26, -2.15, 3.92], ["Bi", 1.29, 2.18, 3.95], ["Te", -2.44, 4.34, -1.85]]}}}, "notes": {"on all the methods": ["Charges from +2 to 0 were calculated, in a supercell of 50 atoms whose images lie 11.5 Å apart. There, at one mean-value k-point, away from Γ, VASP relaxed 29 defect structures with PBEsol, and then, with r²SCAN+rVV10, the best at each charge that the defect held. A relaxation stops, often at its first step in the second functional, once it is predicted to gain under 4 meV more in the first or 8 meV in the second (16 after its first step), and that gain is counted. One that runs out of steps may have up to 50 meV left. The size correction (after Kumagai and Oba) uses a static permittivity of 27 to 160 by axis. Across a direct gap of only 0.47 eV that permittivity may be too large, and so the correction too small. It may also be unconverged. Of the structures in PBEsol, 12 began from random distortions, at charges of +2, +1 and 0. Where PBEsol left other forms near the best there, the lowest few were relaxed in r²SCAN+rVV10 too. That stage found no clearly lower state that is counted.", "Only the nearest neighbours are listed, so longer bonds may be left out.", "Every value leaves out spin–orbit coupling, which in r²SCAN+rVV10 narrows the host's gap by 0.35 eV (78%). It is strong in the 5d shell of Ta, so any level or spin that involves that shell is less sure.", "The host was relaxed with its symmetry kept. On a coarser k-mesh that both codes took, VASP's gap with the supercell's PAW files differs from our DFT code's in HSE06 by −0.069 eV (−11.4%), and in DD-RSH-CAM by −0.055 eV (−11.9%). The conduction-band bottom is set by our DFT code's gap, so depths below it from VASP's cells would change by as much against VASP's own.", "DD-RSH-CAM's share of exact exchange comes from the electronic permittivity in r²SCAN, and wasn't made self-consistent. Fitted to the screening in the random-phase approximation on r²SCAN's bands, its inverse range is 1.17 Å⁻¹.", "Spin–orbit coupling closes the host's gap in r²SCAN, or nearly does, and may invert its bands, so that gap's change may understate how far the edges move.", "The search can still miss a lower structure. In 91 settled defects of a random sample, twelve further random starting structures at each charge that they held lowered the least energy at some Fermi level by over 0.1 eV in 11, in r²SCAN's first supercell. The median of those falls was 0.4 eV (17% of the gap), and the largest 1.9 eV. Counting unstable charges too, 27 of 424 states fell by over 0.1 eV. This record's values include no such further random structures.", "To scale any error here, 0.1 eV is 17% of this crystal's gap in HSE06. The tests and other runs of ours that the methods' notes cite mostly used earlier builds of the programs."], "on r²SCAN+rVV10": ["Aligned by the mean electrostatic potential, HSE06's valence-band top lies 0.16 eV below r²SCAN+rVV10's, and its conduction-band bottom 0.01 eV above r²SCAN+rVV10's, whose gap is 0.44 eV with the supercell's settings. Unless it is said below, a deep level stays put while those edges move, so its depth changes by that edge's shift.", "With r²SCAN+rVV10, VASP also relaxed the states that are stable or nearly so in a larger supercell, of 100 atoms whose images lie 15.1 Å apart, and corrected them likewise. That changed their energies by +0.20 eV at +2, +0.16 eV at +1 and +0.11 eV at 0. In that cell they and the perfect crystal were last relaxed with four k-points in place of one, which by itself changed their energies by up to 0.03 eV. The results include those changes, while the structures and the relaxation that follows a capture are the first cell's. Any other charge takes the change of the nearest one that was repeated. Counting from the valence-band top, the first cell alone gave (+2/+1) at 0.47 eV; (+1/0) at 0.60 eV. A still larger cell might move the formation energy by up to as much again, either way.", "At a charge of +2, it has 6 Te at 2.78 to 2.89 Å, where Sb had 6 Te at 2.99 to 3.21 Å. At a charge of +1, with one unpaired electron and 65% of the atoms' spin on one Ta, it has 6 Te at 2.82 to 2.92 Å, where Sb had 6 Te at 2.99 to 3.21 Å. At a charge of 0, with two unpaired electrons and 59% of the atoms' spin on one Ta, it has 6 Te at 2.79 to 2.95 Å, where Sb had 6 Te at 2.99 to 3.21 Å.", "These energies put the crystal 2 meV per atom above its competing phases of other formulas, which is within the functional's error, so it is taken as level with them, which narrows the chemical potentials' range or fixes them.", "At a charge of +1 the defect can capture a hole from the valence-band top, which frees 0.43 eV. The atoms then move, by 1.7 amu^½ Å in mass-weighted distance, and give 0.12 eV to phonons, so the emission peaks at 0.31 eV. Of that relaxation, 0.05 eV is the correction for the cell's size, mostly for the ions' polarisation beyond it. The motion and its forces are only those within the cell. They relax too little within the cell for the phonons' energy to be told from noise, but by a classical estimate the band is 0.19 eV wide at half its height at 300 K. As it came, that energy is 16 meV, for a Huang–Rhys factor of 7.8, which is only for information. The two states' parabolas cross 0.19 eV up, which is the classical barrier to capture without light. Any error in HSE06's gap passes into these energies. This isn't the light of a transition within Ta's own d or f shells, which wasn't calculated. With so little relaxation the barrier can't be told from noise either. In our tests of an earlier version of this method in GaN, emission peaks were 0.15 to 0.9 eV too low, or 4 to 26% of its gap.", "Where Ta has a partly filled d or f shell, its levels are less sure, since r²SCAN misplaces such a shell. No run was made at a negative charge, since the search stops where PBEsol shows no level of the defect's own for more electrons, so such a state isn't ruled out.", "The charge +1 is stable by only 0.06 eV, which is within this method's error, so it may not be stable at all.", "The chemical potentials rest on energies at 0 K in r²SCAN+rVV10, by our DFT code, of the elements, the host and any competing phases, each relaxed within its symmetry and searched for lower magnetic states in small cells. Those phases were picked from lists of known and predicted crystals by earlier calculations and learned potentials' estimates, so one may have been missed. Unmeasured cells that seem to be only the host with a little of the guest weren't counted."], "on HSE06": ["Our DFT code then relaxed the perfect cell and three of the defect's structures in HSE06, on the same lattice but without dispersion forces. The perfect cell's atoms moved by up to 0.05 Å, which gained 0.05 eV, and the defect's structures were given the same moves beforehand. The valence-band top and the gap of 0.63 eV are HSE06's by our DFT code for the crystal's own cell, whose atoms were relaxed likewise, but on a k-mesh and with its symmetry kept. That widened the gap by 0.03 eV.", "At each structure's end our DFT code searched for a lower electronic state, with the net spin free. The atoms were held in that search, so it can miss a state that is lower only once they have moved. For the states that count it found none more than 0.03 eV lower.", "With r²SCAN+rVV10, VASP also relaxed the states that are stable or nearly so in a larger supercell, of 100 atoms whose images lie 15.1 Å apart, and corrected them likewise. That changed their energies by +0.20 eV at +2, +0.16 eV at +1 and +0.11 eV at 0. In that cell they and the perfect crystal were last relaxed with four k-points in place of one, which by itself changed their energies by up to 0.03 eV. HSE06 wasn't run in that cell, and its energies at those charges are given the same changes. Any other charge takes the change of the nearest one that was repeated.", "As the Fermi level rises through the gap, the defect's charge goes from +2 to +1, then 0. (+2/+1) lies 0.39 eV above the valence-band top and 0.24 eV below the conduction-band bottom. (+1/0) lies 0.56 eV above the valence-band top and 0.08 eV below the conduction-band bottom. No negative state was found to be stable in the gap.", "Counting from the valence-band top, the study from r²SCAN+rVV10's energies, in HSE06's gap of 0.60 eV on r²SCAN's structure, has (+2/+1) at 0.43 eV; (+1/0) at 0.54 eV.", "At a charge of +2, it has 6 Te at 2.76 to 2.85 Å, where Sb had 6 Te at 2.96 to 3.20 Å. At a charge of +1, with one unpaired electron and 72% of the atoms' spin on one Ta, it has 6 Te at 2.80 to 2.88 Å, where Sb had 6 Te at 2.96 to 3.20 Å. At a charge of 0, with two unpaired electrons and 65% of the atoms' spin on one Ta, it has 6 Te at 2.81 to 2.92 Å, where Sb had 6 Te at 2.96 to 3.20 Å.", "The defect's own relaxation in HSE06 gained 0.03 eV at +2, 0.04 eV at +1 and 0.02 eV at 0.", "At a charge of +1 the defect can capture a hole from the valence-band top, which frees 0.39 eV. The atoms then move, by 1.8 amu^½ Å in mass-weighted distance, and give 0.10 eV to phonons, so the emission peaks at 0.30 eV. Of that relaxation, 0.05 eV is the correction for the cell's size, mostly for the ions' polarisation beyond it. The motion and its forces are only those within the cell. They relax too little within the cell for the phonons' energy to be told from noise, but by a classical estimate the band is 0.17 eV wide at half its height at 300 K. As it came, that energy is 15 meV, for a Huang–Rhys factor of 6.4, which is only for information. The two states' parabolas cross 0.23 eV up, which is the classical barrier to capture without light. Any error in HSE06's gap passes into these energies. This isn't the light of a transition within Ta's own d or f shells, which wasn't calculated. With so little relaxation the barrier can't be told from noise either. This hybrid's light, as it's calculated here, wasn't checked against measurement.", "Where Ta has a partly filled d or f shell, its levels are less sure, since its starting structures and spins come from semilocal functionals, and a hybrid too can misplace such a shell. No run was made at a negative charge, since the search stops where PBEsol shows no level of the defect's own for more electrons, so such a state isn't ruled out.", "The charge +1 is stable by only 0.09 eV, which is within this method's error, so it may not be stable at all."], "on DD-RSH-CAM": ["Our DFT code then relaxed the perfect cell and three of the defect's structures in DD-RSH-CAM, on the same lattice but without dispersion forces. The perfect cell's atoms moved by up to 0.02 Å, which gained 0.00 eV, and the defect's structures were given the same moves beforehand. The valence-band top and the gap of 0.47 eV are DD-RSH-CAM's by our DFT code for the crystal's own cell, whose atoms were relaxed likewise, but on a k-mesh and with its symmetry kept. That widened the gap by 0.01 eV. DD-RSH-CAM's share of exact exchange falls from 100% at short range to 3% at long range, which is the inverse of the crystal's electronic permittivity, and is half way between at 0.4 Å.", "At each structure's end our DFT code searched for a lower electronic state, with the net spin free. The atoms were held in that search, so it can miss a state that is lower only once they have moved. For the states that count it found none more than 0.03 eV lower.", "With r²SCAN+rVV10, VASP also relaxed the states that are stable or nearly so in a larger supercell, of 100 atoms whose images lie 15.1 Å apart, and corrected them likewise. That changed their energies by +0.20 eV at +2, +0.16 eV at +1 and +0.11 eV at 0. In that cell they and the perfect crystal were last relaxed with four k-points in place of one, which by itself changed their energies by up to 0.03 eV. DD-RSH-CAM wasn't run in that cell, and its energies at those charges are given the same changes. Any other charge takes the change of the nearest one that was repeated.", "As the Fermi level rises through the gap, the defect's charge goes from +2 to +1, then 0. (+2/+1) lies 0.28 eV above the valence-band top and 0.19 eV below the conduction-band bottom. (+1/0) lies 0.43 eV above the valence-band top and 0.04 eV below the conduction-band bottom. No negative state was found to be stable in the gap.", "Counting from the valence-band top, the study from r²SCAN+rVV10's energies, in HSE06's gap of 0.6 eV, has (+2/+1) at 0.43 eV; (+1/0) at 0.54 eV. That puts (+2/+1) 0.18 eV and (+1/0) 0.06 eV below HSE06's conduction-band bottom.", "At a charge of +2, it has 6 Te at 2.77 to 2.86 Å, where Sb had 6 Te at 2.98 to 3.21 Å. At a charge of +1, with one unpaired electron and 72% of the atoms' spin on one Ta, it has 6 Te at 2.80 to 2.89 Å, where Sb had 6 Te at 2.98 to 3.21 Å. At a charge of 0, with two unpaired electrons and 64% of the atoms' spin on one Ta, it has 6 Te at 2.81 to 2.93 Å, where Sb had 6 Te at 2.98 to 3.21 Å.", "The defect's own relaxation in DD-RSH-CAM gained 0.02 eV at +2, 0.03 eV at +1 and 0.01 eV at 0.", "At a charge of +1 the defect can capture a hole from the valence-band top, which frees 0.28 eV. The atoms then move, by 1.7 amu^½ Å in mass-weighted distance, and give 0.09 eV to phonons, so the emission peaks at 0.19 eV. Of that relaxation, 0.05 eV is the correction for the cell's size, mostly for the ions' polarisation beyond it. The motion and its forces are only those within the cell. They relax too little within the cell for the phonons' energy to be told from noise, but by a classical estimate the band is 0.16 eV wide at half its height at 300 K. As it came, that energy is 15 meV, for a Huang–Rhys factor of 6.3, which is only for information. The two states' parabolas cross 0.10 eV up, which is the classical barrier to capture without light. Any error in DD-RSH-CAM's gap passes into these energies. This isn't the light of a transition within Ta's own d or f shells, which wasn't calculated. With so little relaxation the barrier can't be told from noise either. This hybrid's light, as it's calculated here, wasn't checked against measurement.", "Where Ta has a partly filled d or f shell, its levels are less sure, since its starting structures and spins come from semilocal functionals, and a hybrid too can misplace such a shell. No run was made at a negative charge, since the search stops where PBEsol shows no level of the defect's own for more electrons, so such a state isn't ruled out. That near the valence-band top, and at so high a charge, (+2/+1) may not lie in the gap at all, given the error of the correction for the cell's size.", "The charge +1 is stable by only 0.07 eV, which is within this method's error, so it may not be stable at all."]}, "run_times": ["HSE06 single point, with a search for lower states, in our DFT code (50 atoms): 13 s on one H100.", "HSE06 relaxation, with a search for lower states, in our DFT code, 4 runs (50 atoms): 161 to 1,568 s each on 8 vCPUs (AMD EPYC, Intel Xeon).", "HSE06 band edges of the host in our DFT code (10 atoms): 12 s on 16 vCPUs (AMD EPYC).", "HSE06 relaxation of the host's own cell in our DFT code (10 atoms): 47 s on 8 vCPUs (AMD EPYC).", "HSE06 band edges of the host in our DFT code (10 atoms): 24 s on 8 vCPUs (AMD EPYC).", "DD-RSH-CAM single point, with a search for lower states, in our DFT code, 2 runs (50 atoms): 117 to 219 s each on 8 vCPUs (AMD EPYC).", "DD-RSH-CAM relaxation, with a search for lower states, in our DFT code, 4 runs (50 atoms): 155 to 1,088 s each on 8 vCPUs (AMD EPYC).", "DD-RSH-CAM band edges of the host in our DFT code (10 atoms): 14 s on 16 vCPUs (AMD EPYC).", "DD-RSH-CAM relaxation of the host's own cell in our DFT code (10 atoms): 58 s on 8 vCPUs (AMD EPYC).", "DD-RSH-CAM band edges of the host in our DFT code (10 atoms): 74 s on 8 vCPUs (Intel Xeon).", "HSE06 single point, with a search for lower states, in our DFT code (50 atoms): 342 s on 8 vCPUs (Intel Xeon).", "HSE06 single point of a reference in our DFT code, 2 runs (1 to 2 atoms): 13 to 18 s each on 8 vCPUs (AMD EPYC).", "r²SCAN+rVV10 single point, with a search for lower states, in our DFT code, 4 runs (50 atoms): 138 to 239 s each on 8 vCPUs (Intel Xeon).", "r²SCAN+rVV10 single point of a reference in our DFT code, 2 runs (1 to 2 atoms): 6 s each on 8 vCPUs (Intel Xeon).", "G₀W₀ of the host in our DFT code (10 atoms): 101 s on 16 vCPUs (Intel Xeon).", "G₀W₀ of a doped supercell in our DFT code (50 atoms): 133 s on 16 vCPUs (Intel Xeon)."]}